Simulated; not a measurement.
{"formula": "MgZn4O5", "space_group": "P3m1", "property": "second-order optical susceptibility", "method": {"name": "r²SCAN perturbation theory to third order, for the electrons at low frequency with the ions held", "program": "The DFT code, with our own scripts for the figures over directions", "known_error": "In our tests on CdTe, ZnGeP₂, GaAs and ZnO, whose gaps in r²SCAN are under 1.5 eV, the largest entries were 1.2, 1.2, 1.35 and 3.2 times those measured with infrared light (ZnO's by Zu et al., arXiv:2304.14532), and a smaller entry was far rougher."}, "notes": ["The response has local fields but no excitons, and keeps r²SCAN's own gap, which is about 1.5 eV on its k-mesh, though a mesh can miss the band edges.", "d is half of χ⁽²⁾, in Voigt's notation with x along a and z along c. Symmetry, and Kleinman's at low frequency, gives the entries that aren't listed, and all change sign in the inverted crystal.", "A powder's d is Kurtz and Perry's root mean square over orientations, which ignores phase matching. The largest d is a size, without its sign.", "r²SCAN can make the gap of an oxide of Zn far too narrow and the electrons' response too large, as in our tests it made ZnO's d₃₃ three times what Zu et al. (arXiv:2304.14532) measured.", "The remaining notes are on the crystal's structure and ground state.", "The gap of an oxide of Zn, Cd, In or tetravalent Sn in r²SCAN is often half the real one."], "structure": {"cell": {"a": 3.245, "c": 25.895}, "sites": [["Mg", "1a", 0, 0, 0], ["Mg", "1a", 0, 0, 0.1993], ["Zn", "1a", 0, 0, 0.3981], ["Zn", "1a", 0, 0, 0.5985], ["Zn", "1a", 0, 0, 0.799], ["Zn", "1b", "1/3", "2/3", 0.0984], ["Zn", "1b", "1/3", "2/3", 0.2978], ["Zn", "1b", "1/3", "2/3", 0.4983], ["Zn", "1b", "1/3", "2/3", 0.6988], ["Zn", "1b", "1/3", "2/3", 0.8992], ["O", "1a", 0, 0, 0.1229], ["O", "1a", 0, 0, 0.3215], ["O", "1a", 0, 0, 0.522], ["O", "1a", 0, 0, 0.7224], ["O", "1a", 0, 0, 0.9235], ["O", "1b", "1/3", "2/3", 0.0221], ["O", "1b", "1/3", "2/3", 0.2214], ["O", "1b", "1/3", "2/3", 0.4218], ["O", "1b", "1/3", "2/3", 0.6222], ["O", "1b", "1/3", "2/3", 0.8227]], "relaxed_in": "r²SCAN", "starting_structure": "a calculated one from the Materials Project"}, "values": {"powder_d_pm_per_V": 6.16, "largest_d_with_pump_and_harmonic_polarised_alike_pm_per_V": 13.0, "light_polarised_for_that_d": "along c", "d_pm_per_V": {"d33": 13.0, "d31": -4.87, "d22": 0.74}, "refractive_indices_for_light_polarised": {"across c": 1.992, "along c": 1.98}, "miller_ratio_pm_per_V": 0.24}, "ground_state": {"method": "r²SCAN", "program": "dft", "energy_above_hull_meV_per_atom": 22, "magnetic_order": "none"}, "notes_on_the_results": {"notes": ["Miller's ratio is the powder's d over the cube of the mean linear susceptibility. The run bounds its own numerical error at 0.01 pm/V in an entry of d."]}, "run_times": {"this_property": ["r²SCAN DFPT Raman tensors and χ⁽²⁾ with their ground state (20 atoms, 49 k-points, 392-point k-mesh for the density and further k-points of its own for the field's response): 10 min on 16 vCPUs (AMD EPYC)."]}}